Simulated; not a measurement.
{"formula": "Ba2ZnO3", "space_group": "C2/c", "property": "core-level binding energy in X-ray photoemission", "of": {"line": "Zn 2p3/2"}, "method": {"name": "HSE06 without the valence electrons' spin–orbit coupling, with a core electron taken out of one atom in a supercell of 72 atoms, and the valence electrons relaxed (ΔSCF)", "program": "dft", "known_error": "In our tests without moments, this calculation in HSE06 put 15 measured lines of elements past Ti too low by 0.4 to 2.8 eV, so only differences between one element's crystals should be set against measurements."}, "notes": ["The hole leaves the supercell charged. The DFT code adds 0.47 eV for its periodic images, with the electrons' permittivity of 3.9 to 4.1 that it gives in r²SCAN.", "Counted from the valence band's top, an energy tells as much of that top as of the atom's charge, and a spectrum that is counted from the Fermi level would lie higher.", "The energies are the calculation's own, with no measured line to set their scale. In the supercell, the DFT code's search for a lower state of the electrons was off. Satellites, vibrations and surfaces are left out.", "The remaining notes are on the crystal's structure and ground state.", "The gap in r²SCAN is typically 20 to 30% too narrow, by our tests."], "structure": {"cell": {"a": 5.849, "b": 11.374, "c": 12.585, "beta": 93.29}, "sites": [["Ba", "8f", 0.2336, 0.2051, 0.3474], ["Ba", "8f", 0.2409, 0.1037, 0.925], ["Zn", "8f", 0.2294, 0.4983, 0.8362], ["O", "4e", 0, 0.003, 0.25], ["O", "4e", 0, 0.4063, 0.25], ["O", "8f", 0.1818, 0.3297, 0.8669], ["O", "8f", 0.2271, 0.0985, 0.5352]], "relaxed_in": "r²SCAN", "starting_structure": "a measured one from the Crystallography Open Database"}, "values": {"binding_energy_from_the_valence_band_top_eV": 1016.41, "counted_from": "the valence band's top"}, "ground_state": {"method": "r²SCAN", "program": "dft", "energy_above_hull_meV_per_atom": 0, "magnetic_order": "none"}, "notes_on_the_results": {"notes": ["The same calculation in plain r²SCAN gives 1022.49 eV. Part of that difference is the core's own, and alike in all of the element's crystals."]}, "run_times": {"this_property": ["HSE06 single point (24 atoms, 12 k-points): 21 s on 16 vCPUs (AMD EPYC).", "r²SCAN DFPT permittivity and Born charges with their ground state (24 atoms, 24 k-points, 24-point k-mesh for the density and further k-points of its own for the field's response): 27 s on 16 vCPUs (AMD EPYC).", "pydefect, image-charge correction: 2 s on 4 vCPUs (AMD EPYC).", "HSE06 ΔSCF core-level binding energy from a ground state and a spin-polarised core-hole run (72 atoms, 4 k-points): 34 min on 32 vCPUs (Intel Xeon).", "r²SCAN single point (24 atoms, 12 k-points): 14 s on 4 vCPUs (AMD EPYC).", "r²SCAN ΔSCF core-level binding energy from a ground state and a spin-polarised core-hole run (72 atoms, 4 k-points): 66 s on 16 vCPUs (AMD EPYC).", "Together these used 19 vCPU-hours."]}}